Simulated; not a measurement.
{"formula": "LaZn3Ti4O12", "space_group": "Im-3", "property": "a calculation that gave no result", "of": {"calculation": "magnetocrystalline anisotropy", "settings": {"functional": "r2SCAN", "self-consistent": false}}, "method": {"name": "magnetocrystalline anisotropy, for the crystal as relaxed in r²SCAN+U (U = 1.4 eV on Ti)", "program": "dft"}, "notes": ["The remaining notes are on the crystal's structure and ground state.", "r²SCAN+U can choose the wrong magnetic order, or give one to a crystal that really has none."], "caution": "The crystal's structure or ground state is in some doubt; see the notes after the results.", "structure": {"cell": {"a": 7.513}, "sites": [["La", "2a", 0, 0, 0], ["Zn", "6b", 0, 0.5, 0.5], ["Ti", "8c", 0.25, 0.25, 0.25], ["O", "24g", 0, 0.1827, 0.3005]], "relaxed_in": "r²SCAN+U (U = 1.4 eV on Ti)", "starting_structure": "a calculated one from the Open Quantum Materials Database"}, "ground_state": {"method": "r²SCAN+U", "program": "dft", "energy_above_hull_meV_per_atom": 60, "magnetic_order": "ferromagnetic"}, "notes_on_the_results": {"notes": ["No orbital moments are given, since the spins' response to spin–orbit coupling could not be solved. By its cubic symmetry the crystal has no anisotropy of second order.", "The remaining notes are on the crystal's structure and ground state.", "The Ti ions lie on a symmetry axis and, by a rough count from the net moment, may have their d level partly filled, and no run started from a Jahn–Teller distortion that alternates from ion to ion. So r²SCAN+U could have missed a gap that needs such a distortion, or an order of the orbitals or charges.", "The ground state's Fermi level lies about 0.8 eV above a gap of about 2.1 eV, with 1 electron between them for every 20 atoms.", "The crystal comes out as a metal with its U, which suits insulators: a U favours moments, and an order of charges or orbitals that would open a gap can be missed."]}, "run_times": {"this_calculation": ["r²SCAN single point with force-theorem magnetic anisotropy, stopped by an error (20 atoms, 6×6×6 k-mesh, spin-polarised): 36 s on 16 vCPUs (Intel Xeon)."]}}